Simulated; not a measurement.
{"formula": "V4O5F7", "space_group": "P1", "property": "refractive index and optical absorption", "method": {"name": "r²SCAN+U by independent particles, moved to HSE06's gap, without excitons, local fields, phonons or spin–orbit coupling", "program": "dft", "known_error": "We have no test on magnets, and in our tests on 54 other crystals with direct gaps over 1.2 eV, it missed the refractive index measured below the gap by 3% on average."}, "notes": ["The onsets share the error of HSE06's gap. In our tests on seven magnetic oxides of Ti or V, HSE06's gap was 0.9 to 2.2 eV wider than the measured one.", "The remaining notes are on the crystal's structure and ground state.", "In our tests on five chlorides and bromides, the gap in r²SCAN with a U was up to 1.5 eV too narrow. We have tested no fluoride, whose gap may be several eV too narrow.", "r²SCAN+U can choose the wrong magnetic order, or give one to a crystal that really has none.", "A U can give moments to a compound with one d electron that really has none, as it does the metal SrVO₃, and VO₂, whose ions really pair."], "caution": "Some of these results are doubtful; see the notes after them.", "structure": {"cell": {"a": 5.134, "b": 5.271, "c": 7.345, "alpha": 90.39, "beta": 90.31, "gamma": 90.04}, "sites": [["V", "1a", 0, 0, 0], ["V", "1a", 0.0198, 0.0082, 0.4866], ["V", "1a", 0.4593, 0.4995, 0.9986], ["V", "1a", 0.523, 0.4978, 0.5003], ["O", "1a", 0.0595, 0.9887, 0.2635], ["O", "1a", 0.1913, 0.2535, 0.5463], ["O", "1a", 0.2652, 0.7418, 0.9648], ["O", "1a", 0.1945, 0.2419, 0.9655], ["O", "1a", 0.7685, 0.6791, 0.4662], ["F", "1a", 0.2681, 0.76, 0.5583], ["F", "1a", 0.3872, 0.4812, 0.2571], ["F", "1a", 0.5816, 0.4459, 0.7557], ["F", "1a", 0.6893, 0.1711, 0.4623], ["F", "1a", 0.7704, 0.6907, 0.0471], ["F", "1a", 0.6879, 0.1916, 0.0488], ["F", "1a", 0.8903, 0.958, 0.7491]], "relaxed_in": "r²SCAN+U (U = 1 eV on V)", "starting_structure": "a calculated one from the Materials Project"}, "values": {"refractive_index_at_long_wavelengths": 1.97, "electronic_permittivity": 3.86, "refractive_index_at_589_nm": 2.06, "refractive_index_at_589_nm_by_polarisation": {"at 33° from a": 1.95, "at 9° from c": 2.01, "at 32° from b": 2.2}, "birefringence_at_long_wavelengths": 0.234, "birefringence_at_589_nm": 0.256, "abbe_number": 12, "onset_of_direct_absorption_at_1_per_μm_eV": 2.99, "onset_above_band_gap_eV": 0.08, "onset_of_direct_absorption_at_10_per_μm_eV": 3.34, "direct_absorption_at_589_nm_per_μm": 0, "efficiency_of_an_ideal_solar_cell_0.5_μm_thick_by_direct_absorption_percent": 4.2}, "ground_state": {"method": "r²SCAN+U", "program": "dft", "energy_above_hull_meV_per_atom": 13, "magnetic_order": "antiferromagnetic", "kind_of_order_is_decided_in_this_method": false}, "notes_on_the_results": {"notes": ["Every transition is moved up by 1.56 eV, which makes the least direct gap 2.97 eV, as in HSE06. The band gap in HSE06 is 2.90 eV, and without phonons nothing is absorbed between the two.", "The transition across r²SCAN+U's least direct gap is weak: its Kane energy 2|p|²/m is 0.03 eV, as a mean over polarisations. The first transition at that point whose mean Kane energy is 1 eV or more lies 2.71 eV higher.", "Some polarisation reaches 1 per μm at 2.97 eV, and at 3.22 eV all of them do, a spread of 0.25 eV. The first polarisation lies at 23° from b and the last at 42° from a, 65° apart.", "Up to 10 eV, the mean ε₂, smoothed by 0.1 eV, has peaks of 3.9 at 3.7 eV, 1.6 at 5.1 eV, 5.7 at 6.2 eV and 3.9 at 7.4 eV.", "Sunlight (AM1.5G) offers 2.4 mA/cm² above the band gap of 2.90 eV, of which a film 500 nm thick on a mirror, with no reflection at its front, absorbs 1.8 by direct transitions. With only the radiative loss of a perfect absorber with that gap, a film's efficiency would be 4.2%. That is as uncertain as the absorption near the edge.", "The shift exceeds the gap that it corrects, so the strength of the absorption near the edge is uncertain. Where that absorption is strong, the index is uncertain too, even at long wavelengths. In a magnet one shift for all transitions is crude, and those within an ion's own shell, which colour many such crystals, are missing.", "The remaining notes are on the crystal's structure and ground state.", "The crystal's relaxation moved far from the starting structure.", "Another structure of this formula, one from the Materials Project in space group P1 too but with its atoms arranged differently, lies 8 meV per atom below the crystal.", "The magnetic order is undecided, since the lowest states are too close to rank with confidence.", "The gap depends on the order: in r²SCAN+U and on the same k-points, another state, with a net moment of 1.0 μB per formula unit, has a gap that is 0.05 eV narrower."]}, "run_times": {"this_property": ["HSE06 single point with band energies (32 atoms, 16 k-points, bands at 6 k-points, spin-polarised): 94 s on 16 vCPUs (AMD EPYC).", "r²SCAN+U single point with independent-particle optics (32 atoms, 96 k-points, 48-point k-mesh for the optics, 260 bands, k·p interpolation between the k-points, spin-polarised): 3.1 min on 16 vCPUs (AMD EPYC).", "r²SCAN+U single point with independent-particle optics (32 atoms, 96 k-points, 1 k-point for the optics, 80 empty bands, spin-polarised): 3.8 min on 16 vCPUs (AMD EPYC).", "Together these used 2.2 vCPU-hours."]}}